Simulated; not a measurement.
{"step": "AlH3(N(CH3)3)* → AlH2(N(CH3)3)* + H*", "covered_by": "Cl*, 9 in the cell, or 8.0 a nm²", "face": "Mo(110)", "about": "Part of a network of reactions for the thermal atomic layer deposition of Mo on itself. The slab was cut from the crystal at rev-vdW-DF2's lattice (a = 3.149 Å), and is 6.7 Å thick, with its lowest 50% of atoms held. In rev-vdW-DF2's tests of this slab with Cl, CO and an adatom, a finer k-mesh than the energies' moved an energy of adsorption by up to 0.03 eV (1.5%), a wider cell (where the site was the same) by 0.02 eV (0.8%), and more held layers by 0.02 eV (0.9%), where the percentages are of those energies' mean size. ", "method": "Plane-wave PAW DFT in our DFT code. rev-vdW-DF2 made the structures and vibrations, from starts that learned potentials proposed, and r²SCAN+rVV10, optB88-vdW and RPBE are single points on those structures. optB88-vdW is close kin to rev-vdW-DF2, so their agreement shows little. RPBE has no dispersion, so it binds large fragments too weakly, to the slab and to each other. A star marks what is adsorbed. Energies are electronic, with no zero-point energy unless they say so. PET-MAD ran with D3 dispersion. The slab is Mo64, with its lowest 32 atoms held, in a cell of 1.12 nm² by 25 Å, with a dipole correction. Its k-mesh is 2×2 shifted for structures and 3×3 for energies, which are extrapolated from a Gaussian smearing of 0.2 eV. Each energy had a search for lower electronic states. rev-vdW-DF2's also tested for a magnet, and the other methods have spin only where it found one. In a bond or a structure the slab's atoms are marked (s) and the layer's (l), and z is from the slab's highest atom under the layer alone. Atoms count as bonded within 1.22 times the sum of their covalent radii plus 0.1 Å, and hollows of different stacking aren't told apart. Wavenumbers are with the slab held still, so by the reduced mass the stretch of a bond to one of its atoms is too low, by up to about half where that atom is much the lighter. The layer is held still too, so the stretch of a heavy atom's bond to one of its light atoms can be several times too low. The layer's copies are spectators, and whatever the equation names is added to them. Every structure has that same count, which stay whole on the slab but are arranged anew, and its energy is taken against the layer alone, as its own search arranged it, which needn't be the lowest way. What is added can squeeze the spectators into the rest of a small cell, which can cost more than on a wide face at this coverage. Only a metal atom that is added, bare or in a complex, may bond to spectators, and not if one of its ligands is their like. Any other bond to one counts as another species, and so as another step. Whether such a layer would form, or last at a process's temperature, isn't tested here. Each reactant and product is at its lowest found, in a cell of its own with the whole layer. But AlH3(N(CH3)3)* was sought by landing the free molecule, so a lower form may lie behind a barrier. A path may pass through such a form, and the values still count from the given one.", "the_layer_alone_in_rev-vdW-DF2": {"copies_by_their_bonds": {"Cl to 3 Mo": 8, "Cl to 4 Mo": 1}}, "search": "The learned potential PET-MAD began 18 scans and 40 guesses with the bonds half made, tried tops in 64 further arrangements of the spectators, and refined the lowest. DFT tried 2 of its lowest paths, and a lower one may exist. Moves between sites, of the spectators too, are taken to be faster than the step.", "known_errors": ["Against 15 barriers of small molecules on Ru, Rh, Ir and NiAl, derived from measurements (three are those of functionals that match molecular beams, one of them RPBE), the mean absolute error was 0.41 eV (46% of the mean size) in rev-vdW-DF2, 0.50 (55%) in r²SCAN+rVV10, 0.35 (39%) in optB88-vdW and 0.16 (18%) in RPBE. On average rev-vdW-DF2 put the 7 from the gas 0.56 eV (77%) too low, the 5 splittings on the surface 0.29 eV (31%) too low and the 3 recombinations 0.28 eV (22%) too high. In rev-vdW-DF2, 29 differences between them of over 0.2 eV (0.87 on average) were 58% off, and 86% had the right sign. So rev-vdW-DF2 missed our pass mark (0.2 eV and 25%, with differences under 50% off and 85% right in sign). RPBE met it. Trends between faces are barely tested. No measured case had a halogen, a precursor or a large ligand, or was on Mo or a silicide.", "In all 26 whole reactions that were checked against tabulated enthalpies (of metal halides, carbonyls and RuO₄), all four methods put the way from the gaseous precursor to the film too far uphill, by a mean 1.6 to 1.9 eV a molecule (47% to 57% of the mean size). Their spread doesn't show this error, and how it's shared among the steps is unknown.", "That check is of clean faces. Among spectators only two values were checked, water's binding among O on Ru and CO's barrier to burning among O on Rh (with 0.44 of a layer, against the measured 0.5), and the mean absolute error was 0.18 eV (20% of the mean size) in rev-vdW-DF2, 0.33 (37%) in r²SCAN+rVV10, 0.18 (21%) in optB88-vdW and 0.27 (30%) in RPBE. These are too few for a pass.", "A lower arrangement may exist. A fragment that is no step's reactant has seldom had such a start.", "Of 161 random states and tops on covered faces, a search twice as long from another seed found one lower by over 0.1 eV for 29 (18%), by 1.12 eV at most, and only a higher one for 25. It found one for 1 of the 2 that had none.", "In 14 random cases with no spin in the narrower cells, VASP's r²SCAN+rVV10 gave the saddles' heights over their two ends within 0.008 eV of this program's on average (1.0% of their mean size), and 0.04 eV at worst."], "outcome": "The top is a saddle that was converged on DFT's forces, with a negative curvature along its mode. DFT relaxations from its two sides gave the structures before and after it. Those could stop at 0.05 eV/Å, so either may be a shelf and no true minimum. The Al–H distance is already 2.03 Å in the minimum before this saddle, which is past what counts as a bond. DFT also followed that first stretch, and its top lies 0.01 eV lower in rev-vdW-DF2, though that is no converged saddle.", "top_above_the_reactants_eV": {"covered": {"r²SCAN+rVV10": 0.4, "optB88-vdW": 0.5, "RPBE": 0.42}, "clean": {"rev-vdW-DF2": 0.08, "r²SCAN+rVV10": 0.07, "optB88-vdW": 0.1, "RPBE": 0.08}}, "top_above_the_free_molecule_eV": {"covered": {"r²SCAN+rVV10": -1.57, "optB88-vdW": -1.25, "RPBE": 0.11, "signs": "differ, but only by RPBE's"}, "clean": {"rev-vdW-DF2": -3.46, "r²SCAN+rVV10": -3.88, "optB88-vdW": -3.33, "RPBE": -2.51}}, "rise_of_the_top_from_the_clean_face_eV": {"r²SCAN+rVV10": 2.31, "optB88-vdW": 2.08, "RPBE": 2.62, "signs": "agree"}, "entrance": "PET-MAD pressed the molecule through the layer onto the slab and lifted it off in several ways, and DFT relaxed only the highest point of the lowest one or two, with the height of its centre held and springs that keep its bonds from stretching far, which can raise it. A point whose layer then moved by over 0.8 Å is passed over, so the easiest way in may be lower. It lay 4.7 Å from the slab, and at -0.23 eV against the free molecule in rev-vdW-DF2. So no clear barrier over the gas was seen, but the potential may hide one further in. The layer moved by up to 0.3 Å in that relaxation, so a point further in may lie higher.", "rates": {"about": "By transition-state theory, at kT/h over the highest in free energy of the top and the two sides, with no tunnelling, diffusion or count of equivalent paths. Where two fragments meet, a constant is per site, and is to be multiplied by both coverages. The adsorbate's atoms vibrate harmonically on a rigid slab, with imaginary modes and those under 50 cm⁻¹ raised to that, which understates the entropy of what is loosely bound. They leave out the layer's own vibrations and the entropy of its arrangements. The products apart have no energy here, so no rise to them is counted.", "°C": [200, 300, 400], "forward": {"rev-vdW-DF2_zero_point_change_to_the_top_eV": -0.1, "rev-vdW-DF2_prefactor_over_the_top_at_300_°C_per_s": "2.8e+12", "log10_rate_constant_per_s": {"rev-vdW-DF2": [8.6, 9.3, 9.8], "r²SCAN+rVV10": [9.1, 9.8, 10.2], "optB88-vdW": [8.0, 8.9, 9.5], "RPBE": [8.9, 9.6, 10.1], "range": [1.1, 0.9, 0.7], "range_without_RPBE": [1.1, 0.9, 0.7]}}, "from_the_gas": {"about": "Of an ideal gas that is trapped at every collision, and then either leaves or takes this step, on 15 sites a nm². It assumes a free way to where the path begins, which may be a ready hole in the layer, so the real chance may be orders of magnitude lower.", "collisions_per_site_and_s_at_10_Pa": [8600.0, 7800.0, 7200.0], "log10_chance_per_collision_if_the_way_in_is_free": {"rev-vdW-DF2": [0.0, 0.0, 0.0], "r²SCAN+rVV10": [0.0, 0.0, 0.0], "optB88-vdW": [0.0, 0.0, 0.0], "RPBE": [-7.6, -7.3, -7.0], "range": [7.6, 7.3, 7.0], "range_without_RPBE": [0.0, 0.0, 0.0]}}}, "in_rev-vdW-DF2": {"apart": {"AlH3(N(CH3)3)*": "Al to 3 Mo; H to 1 Mo (×2); H to 2 Mo; Al to a spectator's Cl", "H*": "H to 3 Mo"}, "along_the_path": {"before": {"eV_against_the_top_on_the_structures_mesh": -0.01, "parting_Al1–H16_Å": 2.03, "bonded": "Al to 3 Mo; H to 1 Mo; H to 2 Mo; H to 3 Mo; Al to a spectator's Cl"}, "top": {"eV_against_the_top_on_the_structures_mesh": 0.0, "bonded": "Al to 3 Mo; H to 1 Mo; H to 2 Mo (×2); Al to a spectator's Cl"}, "after": {"eV_against_the_top_on_the_structures_mesh": -1.02, "parting_Al1–H16_Å": 2.68, "bonded": "Al to 3 Mo; H to 1 Mo; H to 3 Mo; H to 2 Mo; Al to a spectator's Cl (×2)"}}, "at_the_top": {"bonds_to_the_slab_Å": {"Al1–Mo(s)": [2.63, 2.72, 2.76], "H15–Mo(s)": [1.81], "H16–Mo(s)": [1.84, 2.01], "H17–Mo(s)": [1.93, 1.93]}, "own_bonds_Å": {"Al1–N6": 2.03, "C2–N6": 1.5, "N6–C7": 1.49, "N6–C11": 1.49, "Al1–H15": 1.83, "Al1–H17": 1.95}, "bader_charge_e": 0.4, "bader_charges_e": {"Al1": 1.95, "C2": 0.26, "N6": -1.15, "C7": 0.27, "C11": 0.26}, "work_function_eV": {"the_layer_alone": 4.59, "with_it": 3.18}, "wavenumbers_cm-1": "75 104 116 148 157 186 222 243 250 283 307 362 386 421 425 435 490 533 739 798 961 966 996 1036 1086 1090 1108 1161 1218 1219 1226 1390 1391 1425 1430 1436 1439 1454 1454 1458 1468 1546 2939 2940 2944 3024 3026 3033 3056 3062 3068", "to_the_nearest_spectators_Å": ["Al1–Cl(l) 2.24", "H15–Cl(l) 2.87", "H16–Cl(l) 2.89"], "structure_Å": "Al1 0.00 0.00 1.87; C2 0.81 1.07 4.41; H3 -0.10 1.68 4.36; H4 1.61 1.57 3.85; H5 1.12 0.93 5.45; N6 0.54 -0.28 3.80; C7 -0.56 -0.94 4.55; H8 -0.75 -1.93 4.12; H9 -0.27 -1.05 5.61; H10 -1.47 -0.33 4.48; C11 1.78 -1.10 3.92; H12 1.60 -2.09 3.49; H13 2.60 -0.61 3.39; H14 2.04 -1.20 4.99; H15 0.80 1.54 1.30; H16 -1.55 -1.18 1.01; H17 1.49 -0.88 0.97; Mo(s) -0.29 -1.87 -0.14; Mo(s) -1.25 0.79 -0.42; Mo(s) 1.59 0.72 -0.11; Mo(s) -2.99 -1.88 -0.19; Mo(s) 2.51 -1.85 -0.35; Cl(l) -1.77 1.31 2.29; Cl(l) 1.83 4.18 1.80; Cl(l) -4.31 -0.66 1.66"}}, "doubts": ["Some of these results are doubtful; see the notes after them."], "notes_on_the_results": {"doubts": ["On PET-MAD 6 of 56 starts of AlH3(N(CH3)3)* broke up, so it may split where it reaches the slab, as most of those starts put it in a ready hole in the layer. Its state is only the lowest that stayed whole.", "In rev-vdW-DF2 1 of 3 starts of AlH3(N(CH3)3)* on the clean face didn't stay as they were. The lowest of those became AlH2(N(CH3)3)* + H*, 0.11 eV above the given state, which may be short-lived.", "On PET-MAD 71 of 112 starts of AlH3(N(CH3)3)* on the clean face broke up, so it may split as it lands. Its state is only the lowest that stayed whole.", "On a rigid slab the saddle has no imaginary mode, so its lowest one is left out of the rates."]}, "run_times": ["a search for a fragment's layers with the learned potential PET-MAD (80 atoms): 1,005 s on 16 vCPUs (AMD EPYC).", "anneals by molecular dynamics, and relaxations with a learned potential, and not DFT (73 atoms): 76 s on one shared H100.", "relaxations with a learned potential, and not DFT (73 atoms): 2 s on one shared H100.", "rev-vdW-DF2 relaxation of a slab in our DFT code, 5 runs (73 atoms): 45 to 289 s each on 16 vCPUs (AMD EPYC, Intel Xeon).", "rev-vdW-DF2 single point on a slab in our DFT code, with a search for lower electronic states, 4 runs (73 to 90 atoms): 20 to 1,123 s each on 16 vCPUs (AMD EPYC, Intel Xeon).", "a search for a fragment's poses with the learned potential PET-MAD (81 atoms): 736 s on 16 vCPUs (Intel Xeon).", "a search for a step's saddles with the learned potential PET-MAD, 2 runs (81 to 90 atoms): 542 to 1,345 s each on 16 vCPUs (AMD EPYC).", "a search for a fragment's poses among spectators with the learned potential PET-MAD (90 atoms): 783 s on 16 vCPUs (AMD EPYC).", "rev-vdW-DF2 search for a saddle and its ends in our DFT code, with the learned potential PET-MAD choosing the steps, 2 runs (90 atoms): 324 to 2,951 s each on 16 vCPUs (AMD EPYC, Intel Xeon).", "r²SCAN+rVV10 single point on a slab in our DFT code, with a search for lower electronic states, 2 runs (73 to 90 atoms): 122 to 205 s each on 16 vCPUs (AMD EPYC, Intel Xeon).", "optB88-vdW single point on a slab in our DFT code, with a search for lower electronic states, 2 runs (73 to 90 atoms): 48 to 59 s each on 16 vCPUs (AMD EPYC).", "RPBE single point on a slab in our DFT code, with a search for lower electronic states, 2 runs (73 to 90 atoms): 36 to 175 s each on 16 vCPUs (AMD EPYC, Intel Xeon).", "rev-vdW-DF2 force constants of an adsorbate by finite differences in our DFT code, 3 runs (90 atoms): 905 to 921 s each on 16 vCPUs (AMD EPYC, Intel Xeon)."]}